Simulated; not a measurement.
{"formula": "ZrMnAs", "space_group": "I4/mmm", "property": "relaxed structure and formation energy", "method": {"name": "r²SCAN", "program": "dft", "known_error": "On magnetic metals in our tests, it missed measured formation enthalpies by 0.08 eV per atom and volumes by 2% on average. Its competing phases and elements may have used any of our builds. Put on one zero, their energies agreed within 0.13 meV per atom in nine of ten, but about one magnetic run in fifty ended in another state."}, "notes": ["A learned potential took the relaxation's first steps, and DFT finished it. No distortion of lower symmetry was looked for, except any that an order of spins or orbitals brings, so the crystal may be unstable against one.", "The hull is built from a list of measured and predicted phases of these elements, in the same method. Most of those were relaxed by a learned potential and then loosely by DFT, which in a few left the potential's cell as it was.", "In our tests the cohesive energies of 22 transition metals missed by 0.4 eV per atom on average, and a compound carries its elements' errors in proportion.", "The states at the Fermi level are averaged over about 0.1 eV.", "r²SCAN can give a metal moments that are too large, or that the real one lacks, and can choose the wrong order.", "r²SCAN's large moments on Mn made several metals' volumes over 5% too large in our tests."], "structure": {"cell": {"a": 3.831, "c": 13.902}, "sites": [["Zr", "4e", 0, 0, 0.1704], ["Mn", "4c", 0, 0.5, 0], ["As", "4e", 0, 0, 0.3695]], "relaxed_in": "r²SCAN", "before_relaxation": {"source": "a calculated one from the Alexandria database", "space_group": "I4/mmm", "cell": {"a": 3.783, "c": 13.664}, "sites": [["Zr", "4e", 0, 0, 0.1696], ["Mn", "4c", 0, 0.5, 0], ["As", "4e", 0, 0, 0.3772]]}}, "values": {"formation_energy_eV_per_atom": -0.858, "energy_above_hull_meV_per_atom": 30, "cohesive_energy_eV_per_atom": 4.79, "band_gap_eV": 0.0, "states_at_fermi_level_per_eV_per_atom": 0.43, "unenhanced_sommerfeld_coefficient_mJ_per_K2_per_mol_of_atoms": 1.02, "density_g_per_cm3": 7.2, "volume_Å3_per_atom": 17.0, "magnetic_order": "antiferromagnetic", "kind_of_order_is_decided_in_this_method": true, "net_moment_μB_per_formula_unit": 0.0, "dimensions_of_bonding": 3, "is_polar": false, "nearest_neighbours_Å": {"Mn–As": 2.64, "Zr–As": 2.76}, "neighbours": {"Zr": "5 As (4 at 2.76 and 1 at 2.77 Å), 4 Mn at 3.05 Å and 4 Zr at 3.50 Å", "Mn": "4 As at 2.64 Å, 4 Mn at 2.71 Å and 4 Zr at 3.05 Å", "As": "4 Mn at 2.64 Å and 5 Zr (4 at 2.76 and 1 at 2.77 Å)"}, "lowest_mixture_of_other_formulas": [{"formula": "ZrAs", "space_group": "P6_3/mmc", "share_of_atoms": 0.667, "formation_energy_eV_per_atom": -1.332, "structure_is_from": "the Materials Project"}, {"formula": "Mn", "share_of_atoms": 0.333}], "energy_above_that_mixture_meV_per_atom": 30}, "notes_on_the_results": {"notes": ["Through its 5 As, Zr shares edges with 8 Zr and 4 Mn, and corners with 4 Zr (Zr–As–Zr 157°) and 12 Mn. Through its 4 As, Mn shares edges with 4 Zr and 6 Mn, and corners with 12 Zr.", "The formation energy is relative to ω-Zr (lower in r²SCAN than its usual form), antiferromagnetic δ-Mn (lower in r²SCAN than its usual form) and black As (not its usual form).", "Another structure of this formula, one built by analogy with a form of ZrNiAs, in space group Pnma, lies 9 meV per atom below the crystal. That structure has a formation energy of −0.866 eV per atom and 16.6 Å³ per atom, and is listed with 12 atoms in its primitive cell. On its own mesh of k-points, that structure's gap is zero in r²SCAN (a full calculation may find another magnetic order, and a gap that differs by about 1 eV)."]}, "run_times": {"relaxation_and_ground_state": ["The learned potential PET-OMat, first guess at the structure, which DFT may not use (6 atoms): 7 s on 4 vCPUs (AMD EPYC).", "r²SCAN single point, 15 runs: from 6 s (6 atoms, 100 k-points, spin-polarised) to 42 s (12 atoms, 256 k-points, spin-polarised, light settings) on 4 vCPUs (Intel Xeon), summing to 5.4 min.", "r²SCAN single point, 8 runs (spin-polarised): from 11 s (12 atoms, 256 k-points, light settings) to 2.6 min (24 atoms, 256 k-points) on 16 vCPUs (Intel Xeon), summing to 6.2 min.", "r²SCAN relaxation, 5 runs (spin-polarised): from 7 s (6 atoms, 400 k-points, 6 steps) to 2.2 min (24 atoms, 96 k-points, 6 steps) on 16 vCPUs, summing to 3.3 min.", "r²SCAN single point with band energies (12 atoms, 512 k-points, bands at 123 k-points, spin-polarised): 50 s on 16 vCPUs (Intel Xeon).", "Together these used 3.1 vCPU-hours."]}}